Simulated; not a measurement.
{"film": "amorphous In–Ga–Zn oxide (In:Ga:Zn = 1:1:2)", "defect": "one F in place of an O", "series": "F atoms in place of O in amorphous In–Ga–Zn oxide (In:Ga:Zn = 1:1:2), from site to site", "method": "Plane-wave PAW DFT in our DFT code, at the one k-point (¼, ¼, ¼) and at the film's own fixed lattice. r²SCAN found the structures, with the middle of a smooth cutoff at 330 eV in the searches and then at 540 eV. HSE06, DD-PBE0 and HISS are single points at those structures, at 510 eV. DD-PBE0 has 1/ε∞ = 0.28 of exact exchange, by the film's calculated ε∞, and HISS is a double range-separated hybrid. An even number of electrons was relaxed without spin, and then tested for a lower magnetic state in r²SCAN, but not in the hybrids. \"HSE06, relaxed\" is no single point, but has each structure converged again in HSE06. At each charge DFT relaxed starting structures about the site. Where a first round of those gave a form of the wanted sort, with an even number of electrons, a learned potential proposed more. The lowest form of that sort was taken, which needn't be the lowest in the cell. Where hops were searched, it then settled, step by step, into any lower minimum that it reaches with its charge kept, either over less than 0.2 eV or, if that minimum is no hop away, by a way no higher than its lowest hop. The film wasn't annealed about it. At +1 it's the ion F⁻ at the chosen O's site, or within 2.5 Å of it. At −1, r²SCAN searched for a form that traps two further electrons on metals, of which one lies within 4.2 Å of that site or of the ion. Where there is none, or the level (+1/−1) lies over the conduction edge, it's a shallow donor as far as this search shows, and any such trap is at most metastable. Its starts had the ion at or beside its site, so that form and level are for an ion that has had no time to diffuse away. Parting into a neutral vacancy and a distant ion is often lower, and is estimated apart, where both were calculated. That adds the vacancy's formation energy to that of the added ion that is its cell's lowest in r²SCAN, with no interaction or barrier. Charge 0 wasn't searched, since all three traps of one electron that we tested gave it to the band in a larger cell. A formation energy has the Fermi level at the same method's conduction edge, counts F from ½F₂ and O from ½O₂ at rest, and has Kumagai and Oba's correction for a charge's images. A level (q/q′) is the Fermi level at which those charges' lowest forms tie. Unless they say otherwise, levels are counted from the same method's conduction edge in the perfect cell, with its atoms at rest, so a positive one is in the band. The valence edge is that cell's highest filled level, and a level under it means that the holes would rather be in the band. Two charges' forms may lie at different places, and what is calculated from both then includes the energy of that move. The edges are from a 2×2×2 mesh through Γ. Electrons that spread over more than a quarter of the atoms are the band's, and give no value. Atoms' charges and spins, lengths and harmonic wavenumbers are r²SCAN's, the last with all but the defect's own atoms held. A free energy adds the ideal gases, those atoms' modes and an O₂'s spin states, less the chosen O's three modes for each O of the film that those atoms include or replace, and no other change in the film's vibrations or edges. To see whether the glass itself had relaxed, each of r²SCAN's forms was undone and relaxed, which can miss a gain. A form one hop away wasn't, and may include one. It's the end of a hop that was recorded, and others may end lower. In, Ga and Zn count as bonded to O, F or N within 2.65, 2.35 and 2.5 Å, and to Cl within 0.35 more. Two anions are bonded within 2.1 Å, or 2.3 with Cl. A metal's count of O leaves out an added O₂. Its bond to O is broken or made if it passes that length by 0.15 Å on both sides. Coordinates are in Å from the middle of the defect's anions, or from the O that has most of a lone hole, as are a form's distances to the chosen site and to other forms. The film's change leaves out any atom that is added or taken out, with its bonds.", "film's_making": "The film is modelled by 8 cubic, periodic and stoichiometric cells of 162 atoms, with no surface and no hydrogen of their own. A learned potential cooled each from a melt, at 30 K/ps from 1,900 to 700 K, at no pressure. Most compositions were cooled more slowly, but those like this one then tend to crystallise. r²SCAN relaxed the cells to zero pressure, though a cube keeps a shear stress of about 1 GPa, and aged them: it put a vacancy (neutral, and +2) or a proton at each O, or a hydride beside each metal atom, relaxed, undid that and relaxed again, and kept any form that was over 0.04 eV lower with no O–O or metal–metal bond. A wider search can still find lower ones. A sputtered or ALD film isn't made so, and its structure may differ.", "known_errors": "At 30 sites of ten such defects in three compositions, r²SCAN's search was repeated with up to twice the starts and other random shakes. Of their 55 forms, 51 kept their energy within 0.05 eV. The other four differed by 0.3 to 0.5 eV (20 to 35% of r²SCAN's mean gap), two each way, so a search can miss a lower form. The two that fell were among the five traps beside F or Cl, so the level (+1/−1) may well be too high, there by 0.15 eV. In cells four times as large, relaxed again in r²SCAN at the lower cutoff and with no new search, 55 formation energies moved by 0.13 eV, and 39 levels by 0.12 (root mean squares; both about 9% of that gap). Those of charged added O, of two holes and of two trapped electrons moved by up to 0.5. At the same structures, 16 r²SCAN levels differed in VASP by 0.04 eV, and 47 formation energies by 0.08 (root mean squares; 3 and 6% of that gap). From each method's conduction edge, 27 two-electron levels of added O, and of N, F or Cl in an O's place, lay on average 0.60 eV higher in r²SCAN than in the RPA with G₀W₀'s edge, and 0.42 higher in HSE06 (20 and 14% of G₀W₀'s gap). DD-PBE0's and HISS's differed from the RPA's by 2 and 4% of it (root mean squares).", "lab_check": "No energy or level of this defect in an amorphous film was compared with a measurement, so those and their trends with composition are unchecked. In crystals, the enthalpies of making ZnF₂ and GaF₃ from their metals' oxides and F₂, with O₂ given off, were compared with measured ones, at 298 K and with r²SCAN's harmonic modes. HSE06's were 2.5% off (0.05 eV for each F; a root mean square), within our bar of 0.2 eV, r²SCAN's and DD-PBE0's 3%, and HISS's 6%. In crystalline In₂O₃ and ZnO, r²SCAN's search found no form that traps further electrons. That agrees with measured films of In₂O₃ and (Mg,Zn)O, in which F is a shallow donor, though most of their F gives no carrier. HSE06's gap of amorphous InGaZnO₄ is 21% under measured ones, and DD-PBE0's and HISS's are 8 to 9% over.", "cell": {"atoms": "In18 Ga18 Zn36 O90", "side_Å": 12.79, "film's_density_g/cm³": 5.67}, "site": "cell 2, site 126 (In3Zn), an O that was chosen at random, apart from its cell's others", "that_O_in_the_perfect_film": {"its_metals_(and_how_many_O_each_has)": "Zn at 1.97 Å (4 O), In at 2.12 Å (5 O), In at 2.17 Å (6 O), In at 2.30 Å (5 O)", "Bader_charge_e": -1.28, "electron's_potential_energy_over_the_mean_at_O_eV": -0.23, "atoms_within_3.5_Å_of_it_xyz": "O 0.00 0.00 0.00; Zn 1.40 -0.54 1.27; In 0.82 -1.02 -1.67; In -2.01 -0.49 0.66; In -0.55 1.77 -1.36; O -0.62 0.15 -2.70; O -2.12 1.79 -0.08; O 0.23 -2.83 -0.73; O 0.72 0.15 2.88; O -2.42 -1.59 -1.14; O 3.13 -0.30 0.53; O 2.25 0.34 -2.31; O 1.31 2.77 -1.18; O 1.40 -2.60 1.88"}, "cell's_gap_eV": {"r²SCAN": 1.35, "HSE06": 2.46, "DD-PBE0": 3.45, "HISS": 3.37, "HSE06, relaxed": 2.51}, "calculated_static_permittivity_in_the_correction": 11.5, "charges": [{"charge": "+1", "starting_structures": "26", "it_is": "a fluoride ion", "its_anions": [{"atom": "F", "its_metals_(and_how_many_O_each_has)": "Zn at 2.10 Å (3 O), In at 2.19 Å (4 O), In at 2.25 Å (5 O)", "Bader_charge_e": -0.79}], "from_the_chosen_site_Å": 0.21, "film's_change": {"furthest_move": "Zn by 0.93 Å", "move_over_0.5_Å": "1 Zn and 1 In", "bonds_broken": "1 Zn–O", "bonds_made": "1 Zn–O"}, "atoms_within_3.5_Å_xyz": "F 0.00 0.00 0.00; Zn 1.53 -0.58 1.31; In 0.87 -0.86 -1.82; In -2.16 -0.39 0.51; O 0.22 -2.62 -0.85; O -2.12 1.83 -0.24; O 0.68 0.27 2.72; O -0.60 0.33 -2.73; In -0.87 2.20 -1.78; O 3.08 -0.30 0.33; O -2.43 -1.46 -1.29; O 1.39 -2.56 1.77; O 2.30 0.45 -2.48; O 1.12 2.88 -1.47; O -1.98 -2.16 1.87", "its_own_atoms'_wavenumbers_cm⁻¹": [329, 309, 200], "formation_energy_eV": {"r²SCAN": -0.79, "HSE06": -0.53, "DD-PBE0": -0.12, "HISS": -0.19, "HSE06, relaxed": -0.51}, "of_which_the_images'_correction_in_r²SCAN_eV": 0.14, "to_add_for_a_free_energy_eV": {"against": "1 bar of F₂ and 0.2 bar of O₂", "100 °C": -0.06}}, {"charge": "−1", "starting_structures": "53, of which 29 shared their charge with a band, or had no bond to hold it", "it_is": "a fluoride ion, with two electrons trapped near it", "its_anions": [{"atom": "F", "its_metals_(and_how_many_O_each_has)": "Zn at 1.96 Å (3 O), In at 2.14 Å (5 O)", "Bader_charge_e": -0.8}], "trapped_electrons": {"of_the_highest_filled_level": "In with 3 O has 19% (and gains 0.80 e), In with 4 O has 7% (and gains 0.24 e)", "closest_of_those_metals": "In–In at 2.79 Å, against 3.12 in the perfect film"}, "from_the_chosen_site_Å": 0.34, "film's_change": {"furthest_move": "O by 2.33 Å", "move_over_0.5_Å": "3 O, 1 In and 5 Zn", "bonds_broken": "2 In–O and 5 Zn–O", "bonds_made": "1 In–O and 5 Zn–O"}, "atoms_within_3.5_Å_xyz": "F 0.00 0.00 0.00; Zn 1.53 -0.37 1.18; In -2.02 -0.19 0.68; O -1.87 2.03 -0.11; In -0.72 1.94 -1.88; O -2.25 -1.35 -1.09; O 0.77 0.51 2.74; O 0.64 -2.87 -1.01; In 0.52 -0.22 -3.13; O 3.17 0.11 0.37; O 1.38 -2.27 1.80; O -1.90 -1.95 2.05", "its_own_atoms'_wavenumbers_cm⁻¹": [413, 249, 159], "trapped_electrons'_Kohn–Sham_level_from_the_conduction_edge_eV": {"r²SCAN": -0.91, "HSE06": -1.68, "DD-PBE0": -2.59, "HISS": -2.3, "HSE06, relaxed": -1.73}, "formation_energy_eV": {"r²SCAN": 0.0, "HSE06": -0.24, "DD-PBE0": -0.62, "HISS": -0.39, "HSE06, relaxed": -0.27}, "of_which_the_images'_correction_in_r²SCAN_eV": 0.06, "to_add_for_a_free_energy_eV": {"against": "1 bar of F₂ and 0.2 bar of O₂"}}], "between_the_charges'_forms_in_r²SCAN_Å": {"+1 and −1": 0.2}, "levels_from_the_conduction_edge_eV": {"(+1/−1)": {"r²SCAN": 0.39, "HSE06": 0.15, "DD-PBE0": -0.25, "HISS": -0.1, "HSE06, relaxed": 0.12}}, "stablest_of_these_charges_at_the_conduction_edge,_before_any_hop": {"r²SCAN": "+1", "HSE06": "+1", "DD-PBE0": "−1", "HISS": "−1", "HSE06, relaxed": "+1"}, "those_methods_agree_on_it": false, "formation_energy_of_this_site's_bare_vacancy,_before_any_settling_elsewhere,_by_charge_eV": {"+2": {"r²SCAN": 2.92, "HSE06": 3.23, "DD-PBE0": 4.14, "HISS": 4.36, "HSE06, relaxed": 3.28}, "0": {"r²SCAN": 3.55, "HSE06": 3.39, "DD-PBE0": 3.49, "HISS": 3.94, "HSE06, relaxed": 3.39}}, "energy_of_filling_it_from_½F₂,_with_electrons_at_the_conduction_edge_eV": {"from charge 0 to +1": {"r²SCAN": -4.34, "HSE06": -3.93, "DD-PBE0": -3.61, "HISS": -4.13, "HSE06, relaxed": -3.9}, "from charge +2 to +1": {"r²SCAN": -3.71, "HSE06": -3.76, "DD-PBE0": -4.26, "HISS": -4.55, "HSE06, relaxed": -3.79}}, "if_it_parts_into_that_vacancy_and_a_distant_ion": {"added_ions_compared_in_this_cell": 2, "formation_energy_of_the_lowest_at_−1_eV": {"r²SCAN": -3.46, "HSE06": -3.5, "DD-PBE0": -3.98, "HISS": -4.24, "HSE06, relaxed": -3.52}, "its_sum_with_the_neutral_vacancy's_eV": {"r²SCAN": 0.09, "HSE06": -0.1, "DD-PBE0": -0.49, "HISS": -0.3, "HSE06, relaxed": -0.14}, "that_sum_over_the_searched_form_at_−1_eV": {"r²SCAN": 0.09, "HSE06": 0.13, "DD-PBE0": 0.13, "HISS": 0.09, "HSE06, relaxed": 0.13}, "level_(+1/−1)_with_that_sum,_from_the_conduction_edge_eV": {"r²SCAN": 0.44, "HSE06": 0.21, "DD-PBE0": -0.19, "HISS": -0.05, "HSE06, relaxed": 0.19}}, "notes": ["At charge +1, this is the form into which it settled while its hops were searched, 0.04 eV under the first search's lowest in r²SCAN. ", "At charge −1, the film doesn't go back once the defect is undone, but in r²SCAN stays 0.90 eV over where it began.", "In r²SCAN, HSE06 and relaxed HSE06 it's a shallow donor here, unless the ion can leave its site behind, and this form at −1 is at most metastable."], "note_on_the_runs": "A run of rough relaxations has up to four, with the time of all and the steps of the longest.", "run_times": ["rough r²SCAN relaxations of a search, in our DFT code, 39 runs (162 atoms): 79 to 3,222 s each on 4 vCPUs (AMD EPYC, Intel Xeon).", "relaxations with a learned potential, and not DFT (162 atoms): 5 s on one shared H100.", "r²SCAN relaxation and single point, in our DFT code, 5 runs (162 atoms): 150 to 584 s each on 8 vCPUs (AMD EPYC, AMD EPYC 9755, Intel Xeon).", "single points in HSE06, DD-PBE0, HISS, with the search for lower states, in our DFT code, 3 runs (162 atoms): 39 to 64 s each on one H100.", "HSE06 relaxation and single point, in our DFT code, 3 runs (162 atoms): 22 to 24 s each on one H100.", "r²SCAN force constants by finite differences, in our DFT code, 4 runs (162 atoms): 193 to 551 s each on 8 vCPUs (AMD EPYC, Intel Xeon).", "the molecule F₂ in each method, with its modes, in our DFT code (2 atoms): 385 s on 8 vCPUs (Intel Xeon).", "the molecule O₂ in each method, in our DFT code (2 atoms): 54 s on one H200.", "rough r²SCAN relaxations of a search, in our DFT code (162 atoms): 45 s on 8 vCPUs (AMD EPYC).", "single points in HSE06, DD-PBE0, HISS, with the search for lower states, in our DFT code (162 atoms): 46 s on one H200.", "HSE06 relaxation and single point, in our DFT code (162 atoms): 19 s on one H200.", "single points in r²SCAN, HSE06, DD-PBE0, HISS, with the search for lower states, in our DFT code (162 atoms): 120 s on one H200.", "single points in HSE06, with the search for lower states, in our DFT code (162 atoms): 39 s on one H200."]}